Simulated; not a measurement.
{"property": "adsorption energy", "adsorbate": "W(NtBu)2(NMe2)2", "adsorbate_name": "bis(tert-butylimido)bis(dimethylamido)tungsten", "adsorbate_formula": "C12H30N4W", "surface": "bare bixbyite Y₂O₃(111)", "series": ["Adsorption of compounds of W on bare bixbyite Y₂O₃(111), changing the ligands", "Adsorption of W(NtBu)2(NMe2)2 on bare oxides, changing the oxide", "Adsorption of W(NtBu)2(NMe2)2 on bixbyite Y₂O₃(111), changing how the surface is ended"], "definition": "The energy of the slab with one adsorbate, less those of the relaxed clean slab and the free adsorbate, so that a negative one means binding. It has no zero-point, thermal or spin–orbit term.", "method": "Plane-wave PAW DFT, with a dipole correction and Gaussian smearing of 0.01 eV, extrapolated to none. r²SCAN+rVV10 relaxed the slabs at a cutoff of 570 eV with the Γ point. rev-vdW-DF2, RPBE-D3, HSE06-D3 and ωB97M-V are self-consistent single points on those structures, at 510 eV (570 for ωB97M-V). D3 is the dftd3 library's, with zero damping for RPBE and Becke–Johnson damping for HSE06. The free adsorbate is in a box, at Γ, relaxed from a conformer that the learned potential OrbMol chose. The DFT code's cutoffs are the middle of a smooth edge, and its single points have its search for lower electronic states. The slab's runs have no spin, and that with the adsorbate was tested for a magnetic state.", "slab": "The slab was cut from the bulk crystal, with 3 trilayers, of which the lowest is held. Its back is bare and relaxed. Its cell has 72 O and 48 Y, and one adsorbate on one side, which is 0.52 per nm².", "search": "The learned potential PET-MAD with D3 and another learned potential proposed poses from 240 starts and 48 further moves. DFT took a few steps in 10 trials, and went on to relax 4. The search was for the whole molecule, and didn't look for its reactions, whose products may lie much lower. Starts were put in contact, so a barrier may lie between the gas and a structure here.", "known_errors": "Against 25 measured energies of small molecules on bare MgO, TiO₂ and ZnO, r²SCAN+rVV10 passed our check. It missed them by 0.12 eV on average (20% of their mean), always binding too strongly, and changes between like cases by 0.08 eV (23%). The other methods' errors in the energies were 9% in rev-vdW-DF2, 17% in RPBE-D3, 24% in HSE06-D3 and 19% in ωB97M-V. None of those adsorbates had W, so this case counts as unchecked. In 76 adsorptions of molecules on silicon and, less often, its oxide and nitride, mostly weak ones, the mean differences from our values corrected to CCSD(T) were 8% (0.05 eV) for r²SCAN+rVV10, 10% for rev-vdW-DF2, 12% for ωB97M-V, 15% for RPBE-D3 and 17% for HSE06-D3. In 70 random cases, two searches that were at least as thorough as this one differed by over 0.05 eV in five (by up to 1.2 eV, or about 50%), and in a sixth only one of them found a minimum with the molecule whole. So a lower structure is missed in a few per cent or more. In 25 cases, 1.3 to 2 times the area moved the energy by 0.02 eV on average (1%), and 0.19 at most. In 27 cases on nine crystalline faces, a slab half as thick again moved it by 0.01 eV on average (1%) and 0.08 at most, but on rutile TiO₂(110) the thickness moved it by up to 0.3 eV (12%).", "adsorption_energy_eV": {"r²SCAN+rVV10": -2.76, "rev-vdW-DF2": -2.22, "RPBE-D3": -2.09, "HSE06-D3": -2.96, "ωB97M-V": -2.9}, "agreement": "The 5 functionals agree on the sign. They span 0.87 eV, or 32% of r²SCAN+rVV10's value.", "log10_of_the_desorption_rate_per_s": {"about": "Only an estimate, which takes the binding energy for the barrier. Its prefactor of 1e16 per second is assumed, and could be off by two or three powers of ten. Each 0.1 eV of error in the energy is about another, and r²SCAN+rVV10 mostly binds too strongly, so the true rate is probably higher, and may lie outside the range. A reaction may come first.", "150 °C": {"r²SCAN+rVV10": -17, "range_over_the_functionals": [-19, -9]}, "300 °C": {"r²SCAN+rVV10": -8, "range_over_the_functionals": [-10, -2]}}, "in_r²SCAN+rVV10": {"geometry": {"about": "A bond here is a distance within 0.4 Å of the sum of two covalent radii, or 0.3 Å with H.", "binding": "Its W is bonded to 1 O of the surface; 3 of its N are each bonded to 1 Y of the surface; 1 of its H is bonded to 1 Y of the surface.", "bonds_to_the_surface": {"adsorbate W (which had bonds to 4 N) to surface O (which had bonds to 3 Y)": {"ang": [2.06], "bond_index_ICOBI": [0.51]}, "adsorbate N (which had bonds to 2 C and 1 W) to surface Y (which had bonds to 5 O)": {"ang": [2.48], "bond_index_ICOBI": [0.3]}, "adsorbate N (which had bonds to 1 C and 1 W) to surface Y (which had bonds to 5 O)": {"ang": [2.63], "bond_index_ICOBI": [0.27]}, "adsorbate N (which had bonds to 2 C and 1 W) to surface Y (which had bonds to 6 O)": {"ang": [2.81], "bond_index_ICOBI": [0.18]}, "adsorbate H (which had bonds to 1 C) to surface Y (which had bonds to 5 O)": {"ang": [2.46], "bond_index_ICOBI": [0.04]}}, "height_of_its_lowest_N_over_the_outermost_O_ang": 1.29, "its_most_changed_bonds_free_and_adsorbed_ang": {"W–N": [[1.965, 2.166], [1.965, 2.047], [1.766, 1.817], [1.766, 1.777]], "C–N": [[1.436, 1.46], [1.45, 1.462], [1.45, 1.459], [1.45, 1.459]], "C–H": [[1.088, 1.106], [1.098, 1.108], [1.099, 1.092], [1.088, 1.095]]}, "largest_move_in_the_slab_but_for_H_ang": {"O": 0.26}, "shortest_distance_to_its_periodic_images_ang": 6.57}, "parts_of_the_energy_eV": {"straining_the_slab": 0.48, "straining_the_adsorbate": 1.95, "joining_the_two_in_those_shapes": -5.19}, "rVV10's_term_within_the_whole_eV": -1.1, "bader_charges_e": {"net_on_the_adsorbate's_atoms": -0.17, "at_its_closest_bonds_before_and_after": {"adsorbate W (which had bonds to 4 N)": [2.5, 2.56], "surface O (which had bonds to 3 Y)": [-1.46, -1.4], "adsorbate N (which had bonds to 1 C and 1 W)": [-1.24, -1.26], "adsorbate N (which had bonds to 2 C and 1 W)": [-1.22, -1.21]}}, "dipole_of_the_free_adsorbate_debye": 0.48, "shift_of_the_vacuum_level_on_adsorption_eV": -0.51, "other_relaxed_structures": [{"binding": "Its W is bonded to 1 O of the surface; 2 of its N are each bonded to 1 Y of the surface.", "closest_bonds": ["adsorbate W (which had bonds to 4 N) to surface O (which had bonds to 3 Y), 2.05 Å", "adsorbate N (which had bonds to 2 C and 1 W) to surface Y (which had bonds to 5 O), 2.46 Å"], "energy_from_the_same_zero_eV": -2.74}, {"binding": "Its W is bonded to 1 O of the surface; 2 of its N are each bonded to 1 Y of the surface; 1 of its C is bonded to 1 Y of the surface.", "closest_bonds": ["adsorbate W (which had bonds to 4 N) to surface O (which had bonds to 3 Y), 2.13 Å", "adsorbate N (which had bonds to 2 C and 1 W) to surface Y (which had bonds to 5 O), 2.47 Å"], "energy_from_the_same_zero_eV": -2.73}], "structure": {"about": "In Å, from the slab's nearest atom, with z along the outward normal.", "cell_ang": [[14.966, 0.0, 0.0], [-7.483, 12.961, 0.0], [0.0, 0.0, 32.0]], "adsorbate": ["W 0.29 0.44 1.99", "C 4.35 0.81 1.79", "C 3.15 1.62 2.32", "C 3.27 3.11 1.96", "C 3.11 1.47 3.83", "N 1.96 1.09 1.65", "H 4.20 0.63 0.72", "H 4.39 -0.17 2.28", "H 5.30 1.33 1.97", "H 2.52 3.68 2.52", "H 4.26 3.50 2.19", "H 3.05 3.23 0.90", "H 3.00 0.42 4.11", "H 2.27 2.02 4.25", "H 4.04 1.86 4.26", "C -0.41 2.25 5.52", "C -0.39 0.77 5.11", "C 0.60 0.02 6.01", "C -1.79 0.17 5.35", "N 0.01 0.65 3.73", "H 0.56 2.71 5.34", "H -1.16 2.80 4.95", "H -0.65 2.34 6.58", "H 0.62 -1.04 5.75", "H 1.61 0.42 5.90", "H 0.30 0.11 7.05", "H -2.54 0.67 4.73", "H -2.07 0.29 6.39", "H -1.80 -0.89 5.11", "C -2.46 1.84 2.22", "N -1.19 1.95 1.51", "C -0.66 3.29 1.73", "H -2.36 2.13 3.27", "H -3.21 2.52 1.77", "H -2.86 0.83 2.15", "H -1.35 4.06 1.33", "H 0.32 3.39 1.25", "H -0.52 3.52 2.79", "C -0.72 -2.18 2.66", "N 0.48 -1.60 2.08", "C 1.64 -2.09 2.83", "H -1.62 -1.72 2.24", "H -0.74 -2.06 3.75", "H -0.78 -3.25 2.42", "H 2.56 -1.70 2.39", "H 1.68 -3.18 2.76", "H 1.59 -1.79 3.89"], "nearest_atoms_of_the_slab": ["O 0.00 0.00 0.00", "Y 5.98 1.29 -0.84", "O 3.79 2.09 -1.24", "Y -1.71 1.22 -0.81", "Y 4.30 4.30 -1.06", "O 2.19 -3.22 0.21", "O 0.18 2.59 -1.23", "O -3.47 -0.04 -0.25", "O -1.50 -2.91 -0.11", "Y 1.84 1.10 -0.98", "Y 0.25 4.83 -1.04", "Y 0.51 -2.16 -0.67", "O 5.51 -0.85 -1.45", "O 6.12 3.37 -0.24", "O 2.43 5.50 -1.16", "O -5.60 3.44 -0.09", "O -1.86 5.27 -1.59", "O -3.31 2.60 -1.45", "Y -3.83 4.68 -0.67", "O 2.40 -0.97 -1.50", "Y -5.18 1.37 -0.61", "Y 3.99 -2.40 -0.70", "Y -3.50 -2.24 -0.63", "O 7.87 0.28 -0.23", "O 0.14 6.88 -0.24", "O -3.57 6.65 0.22", "Y -1.29 -5.05 -0.70", "O 0.30 -6.26 0.21"]}}, "orbital_levels_from_the_vacuum_eV": {"about": "A thin slab's edges differ from a thick crystal's, and may be those of either face. An empty level within 1.2 eV of the vacuum is left out.", "r²SCAN+rVV10": {"clean_slab_over_the_whole_zone": {"highest_filled": -5.7, "lowest_empty": -2.19}, "free_adsorbate": {"highest_filled": -4.67}, "with_the_adsorbate_on_the_mesh": {"highest_filled": -4.87, "lowest_empty": -1.64, "shares_of_those_on_the_adsorbate": [0.85, 0.06]}}, "HSE06": {"clean_slab_over_the_whole_zone": {"highest_filled": -6.37, "lowest_empty": -1.99}, "free_adsorbate": {"highest_filled": -5.24}, "with_the_adsorbate_on_the_mesh": {"highest_filled": -5.45, "lowest_empty": -1.43, "shares_of_those_on_the_adsorbate": [0.87, 0.03]}}}, "runs_below": "They are those on the slab with its adsorbate, and any that ran out of memory. The references' had like inputs, and are left out with their warnings. The first steps were stopped after six on purpose, which the DFT code can call a failure.", "run_times": ["relaxations with a learned potential, and not DFT (167 atoms): 67 s on one shared H100.", "search for poses with the learned potential PET-MAD-S 1.6.0 and D3 (167 atoms): 3,108 s on 16 vCPUs (AMD EPYC).", "r²SCAN+rVV10 first steps from several poses in the DFT code, 3 runs (167 atoms): 599 to 2,178 s each on 8 vCPUs (Intel Xeon).", "r²SCAN+rVV10 relaxation, 4 runs (167 atoms): 474 to 1,455 s each on 8 vCPUs (AMD EPYC, Intel Xeon).", "r²SCAN+rVV10 single point, 3 runs (167 atoms): 351 to 972 s each on 16 vCPUs (AMD EPYC, Intel Xeon).", "rev-vdW-DF2 and RPBE single points (167 atoms): 72 s on 8 vCPUs (AMD EPYC).", "HSE06 single point (167 atoms): 829 s on 8 vCPUs (AMD EPYC).", "run in the DFT code that needed more memory: 350 s on 8 vCPUs (AMD EPYC).", "ωB97M-V single point (167 atoms): 2,744 s on 16 vCPUs (Intel Xeon)."]}